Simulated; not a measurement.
{"formula": "Cs2CaYbP2", "space_group": "P-4m2", "property": "optical response and colour of a metal", "method": {"name": "r²SCAN+rVV10", "program": "dft", "known_error": "In our tests on 21 metals, its reflectance near 633 nm missed the measured one by 4 percentage points in the median, but by 19 to 28 in copper, TiN and AuAl₂, and in an earlier test by 38 in VN."}, "notes": ["The spectrum is that of independent particles, without local fields or spin–orbit coupling. The free electrons' damping isn't calculated, but taken as 0.1 eV. The transitions between bands are smeared by 0.1 eV, and their lifetimes, which would smooth peaks and dips, are left out.", "A reflectance is a flat surface's at normal incidence, and the colour is that of its mirror reflection in daylight. They and ε are means over polarisations. The film is free-standing and has that mean ε, and the sunlight is AM1.5G. The sphere is far smaller than the wavelength, and a value for a range is a mean over photon energy.", "Correlation, which makes the electrons of a narrow f band heavier, is left out, so the real plasma energies are probably lower. r²SCAN+rVV10 misplaces the f levels of Yb, so the transitions from or to them are unreliable.", "The lowest plasmon is taken as the first energy at which ε₁ rises through zero with an ε₂ under 2, or under 5 if that zero is sharp. The strongest peak of energy loss can lie far higher.", "The remaining notes are on the crystal's structure and ground state.", "r²SCAN binds trivalent Yb too weakly, by about 0.6 eV for each Yb atom beyond its usual error, and divalent YbCl₂ by 0.4, in our tests against measurement."], "caution": "The crystal's structure or ground state is in some doubt; see the notes after the results.", "values": {"unscreened_plasma_energy_of_free_electrons_eV": 0.68, "least_unscreened_plasma_energy_over_polarisations_eV": 0.49, "polarisation_of_plasmon_and_onset": "across c", "lowest_plasmon_eV": 6.68, "interband_onset_eV": 0.66, "reflectance_percent": {"450 nm": 27, "550 nm": 22, "633 nm": 18, "650 nm": 18}, "permittivity_at_633_nm": {"ε1": 6.2, "ε2": 0.67}, "interband_ε2": {"0.5 eV": 0.5, "0.75 eV": 1.9, "1 eV": 3.5, "1.25 eV": 2.4, "1.5 eV": 1.4, "2 eV": 0.6, "3 eV": 4.7, "5 eV": 5.4}, "colour_CIELAB": {"L*": 54, "a*": -1, "b*": -9, "C*": 9}, "sunlight_absorbed_by_an_opaque_piece_percent": 78, "daylight_through_a_10_nm_film_percent": 81, "width_of_hyperbolic_range_eV": 0.0, "absorption_of_a_small_sphere_in_water_um2_per_um3": {"400 to 700 nm": 3.4, "700 to 1350 nm": 3.2}, "mean_interband_ε2_from_800_to_2500_nm": 2.1}, "structure": {"cell": {"a": 5.018, "c": 8.023}, "sites": [["Cs", "2g", 0, 0.5, 0.3772], ["Ca", "1a", 0, 0, 0], ["Yb", "1b", 0.5, 0.5, 0], ["P", "2g", 0, 0.5, 0.8286]], "relaxed_in": "r²SCAN+rVV10", "starting_structure": "a calculated one from the Open Quantum Materials Database"}, "ground_state": {"method": "r²SCAN+rVV10", "program": "dft", "energy_above_hull_meV_per_atom": 17, "magnetic_order": "none"}, "notes_on_the_results": {"notes": ["The free electrons' plasma energy is 0.68 eV (0.8 across c and 0.5 along c). The plasmon is given for light polarised across c, where the crystal conducts best. That polarisation's ε₁ first rises through zero at 0.25 eV, but with an ε₂ of 3.7 that is too damped to count as a plasmon. With such a loss a zero counts only if its width is under a fifth of its energy, and this one's width is 0.13 eV, which depends on the assumed damping. The lowest zero that is sharp, or has little loss, is the plasmon at 6.68 eV. By axis, the lowest plasmons are: 6.68 eV (a zero at 0.25 eV is too damped) across c and 4.91 eV (a zero at 0.14 eV is too damped) along c.", "Up to 8 eV, the mean ε₂ of the transitions between bands has local peaks of 3.6 at 1.0 eV and 9.9 at 4.4 eV. For light polarised across c, the ε₂ of the transitions between bands first reaches 1 at 0.66 eV. A clear window, in which it stays under 1 just above the plasmon, is looked for only where the plasmon lies under 5 eV.", "Between 0.5 and 5 eV, a small sphere of it in water absorbs with its most prominent peak at 1.16 eV, where its cross-section for each volume is 4.3 μm² per μm³ and ε is 5.3 + 3.2i for the polarisation that absorbs most. By 5 eV that cross-section has risen further, to 77. The sphere's plasmon needs ε₁ near −3.5 and a small ε₂.", "From 7.60 eV to 8 eV, the highest that is looked at, ε₁ is negative for one polarisation and positive for another, and that is the widest of several such stretches. But to count as hyperbolic it has to be larger in size than ε₂ in both, and no such range is 0.05 eV wide. Within that stretch it comes nearest at 7.84 eV, where ε is 0.63 + 1.9i across c and −0.42 + 2.0i along c.", "The remaining notes are on the crystal's structure and ground state.", "r²SCAN puts ytterbium's filled 4f states too high, which often closes a gap. In that functional the crystal's electrons nearly fill whole bands, so the real one may well be a semiconductor.", "Spin–orbit coupling takes the ground state's density of states at the Fermi level from 0.34 to 0.00 per eV per atom."]}, "run_times": {"this_property": ["r²SCAN+rVV10 single point with independent-particle optics (6 atoms, 294 k-points, 147-point k-mesh for the optics, 97 bands, k·p interpolation between the k-points): 75 s on 4 vCPUs (Intel Xeon)."]}}